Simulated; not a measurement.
{"film": "amorphous In–Ga–Zn oxide (In:Ga:Zn = 10:1:1)", "defect": "an oxygen vacancy", "method": "Plane-wave PAW DFT in VASP 6.6.1, with the potentials In_d, Ga_d_GW, Zn, O and H, at 450 eV, in a periodic amorphous cell of about 72 metal atoms, made self-consistent at the one k-point (¼, ¼, ¼). Each run begins with a rough one in PBEsol, which in a charged cell gives a BRMIX warning, as it starts from neutral atoms. Every run is a single point at a structure that r²SCAN relaxed in our DFT code, in a cell that a learned potential had quenched. A defect's structure is a minimum from a search about one site. It needn't be the lowest there, nor its charge the stable one. The cell has one defect for about 100 O, and a uniform background cancels any charge. Its O are matched to the perfect film's by the least movement, which also names any vacant site, and a distance from the defect is from the nearest of that site and its H. r²SCAN and LAK are meta-GGAs, and HSE06 is a screened hybrid. A shift is a core electron's binding energy, as XPS sees it, less its element's mean in the perfect cell. An initial-state shift has no hole, and is that of the depth of r²SCAN's 1s level, for the metals too. A shift with the hole comes from the cost in total energy of taking an electron from one atom's O 1s, In 3d, Ga 2p or Zn 2p shell and out of the cell, while the valence electrons relax, without spin, and the atoms and the other core electrons are held. That cost less the 1s level's depth is set against its mean over eight O, or two atoms of that metal, drawn at random from the perfect cell, and the difference is added to the initial-state shift. A defect's cell is aligned with the perfect one on the levels of the half of the atoms that lie furthest from the defect. The atoms described are any hydroxyl's O, the nearest metal to any H on metal and, where electrons are trapped, the nearby metal or pair of metals whose spheres gain most s electrons in r²SCAN. Beside an H, those must also match the metals that hold the electrons in our DFT code. If that leaves no O or no metal, the most changed one is added, which is that within 4 Å whose 1s level the defect moves most, up or down. In, Ga and Zn count as bonded to O within 2.65, 2.35 and 2.5 Å, and to H within 2.45, 2.2 and 2.25, and H to O within 1.3.", "film's_making": "The film is modelled by 7 cubic, periodic and stoichiometric cells of 177 atoms, with no surface and no hydrogen of their own. A learned potential cooled each from a melt, at 30 K/ps from 1,900 to 700 K, at no pressure. Most compositions were cooled more slowly, but those like this one then tend to crystallise. 1 more of this film's cells was dropped for beginning to crystallise. r²SCAN relaxed the cells to zero pressure, though a cube keeps a shear stress of about 1 GPa, and aged them: it put a vacancy (neutral, and +2) or a proton at each O, or a hydride beside each metal atom, relaxed, undid that and relaxed again, and kept any form that was over 0.04 eV lower with no O–O or metal–metal bond. A wider search can still find lower ones. A sputtered or ALD film isn't made so, and its structure may differ.", "known_errors": "An initial-state shift can have the wrong sign beside a defect: in our first 450 or so defects, r²SCAN's hole added 0.4 to 1.0 eV at a hydroxyl, and took 0.3 to 1.0 eV from a metal with trapped electrons, 0.2 ± 0.1 from a hydride's metal and 0.1 ± 0.2 from an O beside a vacancy. Beside a charged defect that was alone, with no free carriers, the shifts would be roughly 0.2 eV higher for each positive charge and lower for each negative one, which can be 100% of them, and that isn't added. The few drawn atoms leave the zero of the shifts with a hole unsure by about 0.04 eV, or 8% of a shift of 0.5 eV. In five defects' cells, a cutoff of 600 eV or four k-points moved r²SCAN's shifts by at most 0.01 eV, or 2% of their mean size. Between gases, such shifts were within about 5% of those of PySCF with all electrons, though each metal had only two or three gases. No larger cell was tried, and no second code has repeated a film.", "lab_check": "Against hydroxyls' measured O 1s shifts in eight crystalline hydroxides and oxyhydroxides, r²SCAN's were 14% (0.16 eV) off on average, mostly too small, which passes our bar of 25%. LAK's and HSE06's were 12% off. In amorphous InGaZnO₄, ZnGa₂O₄ and ZnAl₂O₄, seven separations of O 1s from a metal's line, less the same in that metal's own oxide, were 92% (0.23 eV) off in r²SCAN, which misses that bar, though the sources themselves scatter by 0.1 to 0.3 eV. The shifts of metal–metal bonds in GaSe and InSe had the right sign and were 33% too small, but are too few for a test. No shift at a vacancy or a hydride was checked.", "series": "XPS shifts: oxygen vacancies in amorphous In–Ga–Zn oxide (In:Ga:Zn = 10:1:1)", "cell": {"name": "cell 1, site 141", "atoms_with_no_defect": "In60 Ga6 Zn6 O105", "side_Å": 13.34, "film's_density_g/cm³": 6.57}, "charge": "+2", "metals_about_the_vacant_site_in_the_perfect_film": "In4", "atoms_within_4_Å_of_the_defect_or_described_below,_by_their_numbers_in_this_cell,_xyz_in_Å": "the vacant site: 0.00 0.00 0.00; In 24: 0.94 -1.05 1.80; In 39: 1.82 1.29 -0.95; In 30: -1.87 1.07 1.13; O 97: 2.35 0.06 0.76; O 140: -0.05 1.95 -1.77; O 73: 1.29 -2.31 0.06; O 119: -0.63 0.20 2.60; In 12: -0.15 -2.33 -1.59; O 166: -2.75 0.94 -0.80; O 80: -0.81 2.91 0.86; O 101: -1.66 -1.04 -2.48; O 100: -2.90 -0.86 1.29; In 33: -3.03 -1.26 -0.81; O 116: -1.79 -2.99 -0.54; In 38: -1.82 1.15 -2.80; O 134: 1.53 -1.88 -2.58; O 132: -0.35 -2.67 2.34; In 20: 3.32 -1.56 -0.57; O 126: 2.47 2.81 0.30; O 144: 3.50 0.17 -1.67", "atoms": [{"line": "O 1s of atom 97", "is": "the most changed O within 4 Å", "neighbours_(and_how_many_O_each_metal_has)": "In at 2.08 Å (5 O), In at 2.17 Å (5 O), In at 2.31 Å (6 O), In at 2.42 Å (6 O)", "from_the_defect_Å": 2.47, "in_the_perfect_film": "In at 2.10 Å (6 O), In at 2.19 Å (6 O), In at 2.26 Å (6 O), In at 2.37 Å (6 O)", "moved_from_there_Å": 0.97, "initial-state_shift_in_r²SCAN_eV": 0.19, "of_which_the_change_from_the_perfect_film_eV": 0.52, "shift_with_the_hole_eV": {"r²SCAN": -0.06, "LAK": -0.05, "HSE06": -0.06}}, {"line": "In 3d of atom 30", "is": "the most changed metal within 4 Å", "neighbours": "O at 2.08, 2.11, 2.14, 2.14 and 2.20 Å; nearest metal In at 3.15 Å", "from_the_defect_Å": 2.43, "in_the_perfect_film": "O at 2.15, 2.16, 2.17, 2.18, 2.21 and 2.22 Å; nearest metal In at 3.20 Å", "moved_from_there_Å": 0.23, "initial-state_shift_in_r²SCAN_eV": 0.29, "of_which_the_change_from_the_perfect_film_eV": 0.43, "shift_with_the_hole_eV": {"r²SCAN": 0.33, "LAK": 0.33, "HSE06": 0.35}}], "other_atoms_within_4_Å": {"columns": "the atom (and its neighbours), its distance from the defect in Å, its initial-state shift in r²SCAN, and the change in that from the perfect film, in eV", "rows": ["In 24 (5 O, was 6 O) 2.29 0.25 0.32", "In 39 (5 O) 2.42 0.42 0.33", "O 140 (In4) 2.63 0.63 0.35", "O 73 (In4) 2.65 0.27 0.41", "O 119 (In4) 2.68 0.43 0.43", "In 12 (5 O) 2.83 0.27 0.31", "O 166 (In4) 3.02 0.51 0.32", "O 80 (In4) 3.14 0.51 0.11", "O 101 (In4) 3.16 0.47 0.21", "O 100 (In4) 3.29 0.36 0.09", "In 33 (5 O) 3.37 0.22 -0.09", "O 116 (In3Zn) 3.52 0.20 0.10", "In 38 (6 O) 3.54 0.27 0.15", "O 134 (In3) 3.54 -0.25 -0.13", "O 132 (In4) 3.57 0.20 0.16", "In 20 (6 O) 3.71 -0.19 0.35", "O 126 (In4) 3.75 -0.28 -0.24", "O 144 (In4, was In3) 3.88 -0.18 -0.04"]}, "initial-state_shifts_in_r²SCAN_of_the_cell's_104_O": {"mean_change_from_the_perfect_film_of_the_13_within_4_Å_eV": 0.18, "greatest_eV": {"here": 0.73, "at_the_same_sites_in_the_perfect_film": 0.81}, "number_over_+0.8_eV": {"here": 0, "at_the_same_sites_in_the_perfect_film": 1}}, "rough_addition_to_the_shifts_beside_the_defect_if_it_were_alone,_with_no_background_or_free_carriers,_as_a_point_charge_in_the_film's_calculated_static_permittivity_eV": 0.34, "mean_seconds_for_one_hole_on_16_vCPUs,_with_the_last_two_starting_from_r²SCAN's_orbitals": {"the start in PBEsol": 282, "r²SCAN": 400, "LAK": 568, "HSE06": 3199}, "run_times": ["r²SCAN ground state, with core levels and field gradients, in VASP, 2 runs (176 to 177 atoms): 693 to 701 s each on 16 vCPUs (AMD EPYC).", "single points with a core hole in r²SCAN, then LAK, then HSE06, in VASP, 2 runs (176 atoms): 4,024 to 4,879 s each on 16 vCPUs (AMD EPYC).", "LAK ground state, with core levels and field gradients, in VASP (176 atoms): 1,071 s on 16 vCPUs (AMD EPYC).", "HSE06 ground state, with core levels and field gradients, in VASP (176 atoms): 3,069 s on 16 vCPUs (Intel Xeon)."]}